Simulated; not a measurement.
{"formula": "LaCrO3", "space_group": "Pnma", "property": "band gap", "method": {"name": "HSE06, without phonons or spin–orbit coupling", "program": "dft", "known_error": "In our tests on 44 magnetic insulators of 3d metals, HSE06 missed the measured gap, mostly an edge of absorption, by 0.7 eV on average, and was usually too wide."}, "notes": ["Excitations within a partly filled d shell can absorb light far below this gap.", "Coordinates of k are in the reciprocal axes of the conventional cell.", "The remaining notes are on the crystal's structure and ground state.", "r²SCAN+U can choose the wrong magnetic order, or give one to a crystal that really has none."], "values": {"band_gap_eV": 4.4, "gap_type": "indirect, but nearly direct", "valence_top_at": "zone-boundary point k = (0.5, 0, 0.5)", "conduction_bottom_at": "Γ", "least_direct_gap_eV": 4.43, "least_direct_gap_at": "Γ", "sizes_of_the_largest_moments_within_atomic_spheres_μB": {"Cr": 2.41}}, "measured": ["Measured: band gap 3.21 eV (powder).", "Measured: optical gap 3.4 eV (orthorhombic, optical measurement).", "Measured: ordered moment 2.8 μB (perovskite, for Cr).", "Measured: ordered moment 2.5 μB (orthorhombic perovskite, for Cr, neutron diffraction)."], "structure": {"cell": {"a": 5.498, "b": 7.775, "c": 5.518}, "sites": [["La", "4c", 0.024, 0.25, 0.4949], ["Cr", "4a", 0, 0, 0], ["O", "4c", 0.4903, 0.25, 0.5688], ["O", "8d", 0.2222, 0.5367, 0.7225]], "relaxed_in": "r²SCAN+U (U = 1 eV on Cr)", "starting_structure": "a measured one from the Crystallography Open Database"}, "ground_state": {"method": "r²SCAN+U", "program": "dft", "energy_above_hull_meV_per_atom": 0, "band_gap_eV": 2.92, "magnetic_order": "antiferromagnetic"}, "run_times": {"this_property": ["HSE06 single point with band energies (20 atoms, 32 k-points, bands at 3 k-points, spin-polarised): 3.5 min on 16 vCPUs (AMD EPYC)."]}}